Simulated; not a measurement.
{"material": "amorphous SiO₂/largely crystalline HfO₂ with an oxide layer of 75% Ce and 25% Ta", "family": "dipole layers between amorphous silica and largely crystalline hafnia", "design": {"dopant": "Ce", "codopant": "Ta", "share": 25}, "added_cations_1e14_per_cm2": {"Ce": 5.44, "Ta": 1.81}, "method": "Learned potentials made this structure. NEP89 quenched the two films, and PET-MAD relaxed them, and then, with every mass set to 25 u, melted the middle of the stack at 5000 K, held it at 3200 K for 4.5 ps, cooled it to 1400 K in 9 ps and then to 100 K, and relaxed it. r²SCAN at 500 eV (PAW, Γ point, dipole correction) then relaxed it for up to 12 steps, towards 0.12 eV/Å. Atoms tagged 0 stayed where the potentials put them, and those tagged 2 moved as one body. The undoped stacks' and crystalline oxides' values were calculated beforehand in the DFT code, with the same PAW files. A threshold shift is the vacuum step of a blank, which is the same stack with a layer of HfO₂, less this stack's.", "check_against_measurements": "This method missed its check: for six elements, differences between mean shifts were 0.32 V off, where 0.25 was allowed and predicting no change gives 0.44. That supports a large change's direction, and not its size. The other quantities are unchecked. No measured shift was compared for Ce.", "limits": "There is no silicon channel, gate metal or fixed charge, and the layer was put at the interface by hand. The potentials have no explicit long-range electrostatics. PET-MAD's energies favour large dipoles more than r²SCAN's do, so it probably exaggerates differences between layers. The slab's free faces can set its gap. The melt's height is fixed by an assumed volume for each oxide, which the added thickness mostly repeats.", "note": "This is one small glass. Its step scatters from glass to glass by 0.6 to 1.2 V, depending on the layer, so only the mean of many is a prediction. A state's shares are as the DFT code divides it among the atoms, and another division would give other shares.", "zero_of_the_shifts": "The blank only adds HfO₂ to HfO₂, which should shift nothing, yet its vacuum step lies 0.26 ± 0.05 V from that of the stack with no layer, for an unknown cause. So the zero of these shifts is unsure by about that much, and those from the blank were mostly more negative than the measured ones.", "threshold_shift_of_all_cells_V": {"mean": -0.373, "standard_error": 0.055, "cells": 120, "mean_from_the_stack_with_no_layer": -0.098}, "r2SCAN": {"vacuum_step_hafnia_less_silica_eV": -1.675, "slab_gap_eV": 1.531, "highest_filled_state_shares": {"Si": 0.01, "O": 0.91, "Hf": 0.0, "Ce": 0.07, "Ta": 0.0}, "lowest_empty_state_shares": {"Si": 0.0, "O": 0.03, "Hf": 0.0, "Ce": 0.96, "Ta": 0.0}, "threshold_shift_V": 0.202, "largest_force_left_eV_per_angstrom": 0.421, "dopants": {"Ce": {"effective_coordination_number": 5.16, "oxygen_bond_angstrom": 2.231, "share_of_its_oxygens_on_Si": 0.41, "share_of_its_oxygens_on_Hf": 0.37}, "Ta": {"effective_coordination_number": 5.08, "oxygen_bond_angstrom": 1.951, "share_of_its_oxygens_on_Si": 0.4, "share_of_its_oxygens_on_Hf": 0.1}}, "Si_O_Si_bridges": 40, "oxygens_on_one_Si": 16, "O_O_bonds": 0}, "structure_from_the_learned_potentials": {"cell_angstrom": [10.5, 10.5, 30.0], "elements": "Si Si O O O O O Si O O Si O O O Si O O O Si O O Si Si O O O O Si O O O O Si O Si O Si O Si O O O O O Si O Si Si Si O O Si Si O O O O O O Si O O O O O Si O Si Si O Si O O O O Hf O Hf Hf Hf O O O O O O Hf Hf Hf O O O Hf Hf Hf O O O O O Hf O O O O Hf Hf O O Hf O Hf O O O Hf Hf O O O Hf Hf O O Hf O Hf Hf O Hf O Hf O O O O O O O O O O O O O Ce O O O O Ce Ce Ta O Ce O O Ta Ce Ce O O O O O O O O O", "tags": "0001110101000000110010010001101100011110110111111000000001011011000101102221221221121121121221121121222211112222121212121211112221221111111122221111111111111111111111111", "positions_angstrom": [[7.484, 8.54, 6.441], [7.099, 0.85, 6.43], [1.597, 6.34, 6.099], [3.49, 0.729, 19.123], [4.164, 3.872, 10.388], [10.08, 2.578, 11.822], [4.735, 9.194, 9.108], [1.272, 9.517, 11.366], [6.748, 2.186, 5.564], [10.341, 8.668, 11.231], [2.865, 2.581, 6.566], [6.34, 3.605, 7.674], [8.898, 7.745, 6.488], [1.711, 3.65, 6.13], [1.023, 4.974, 6.741], [5.766, 0.5, 7.33], [5.031, 7.51, 11.876], [5.658, 4.589, 12.583], [5.43, 6.338, 6.205], [4.28, 2.982, 5.926], [6.211, 2.447, 11.338], [6.027, 9.98, 8.58], [9.657, 0.68, 8.26], [8.806, 2.319, 17.253], [5.428, 6.012, 7.82], [2.886, 7.628, 8.056], [1.308, 4.886, 8.343], [4.97, 4.75, 14.062], [8.01, 8.124, 13.377], [9.919, 5.189, 6.549], [6.565, 0.405, 9.773], [7.638, 7.37, 15.848], [6.574, 5.019, 8.457], [10.076, 2.051, 9.054], [5.82, 3.424, 6.133], [0.903, 0.526, 10.978], [5.582, 1.023, 10.911], [5.393, 1.598, 16.43], [5.655, 0.222, 17.191], [6.456, 7.503, 5.775], [4.078, 1.314, 10.314], [9.992, 5.432, 10.552], [7.07, 8.876, 7.99], [1.9, 6.32, 10.481], [5.631, 3.948, 11.107], [6.536, 4.811, 10.063], [7.679, 5.791, 15.34], [4.011, 2.163, 15.718], [8.931, 9.476, 10.773], [3.097, 2.569, 8.166], [2.08, 8.963, 5.97], [1.762, 10.338, 6.8], [2.645, 7.499, 6.451], [8.332, 1.097, 7.45], [2.472, 10.2, 8.244], [7.482, 9.965, 5.63], [10.321, 6.966, 8.5], [2.447, 8.873, 10.424], [4.007, 6.961, 5.762], [0.664, 5.895, 9.505], [1.932, 9.226, 12.805], [2.395, 1.121, 6.046], [9.313, 9.99, 9.289], [1.796, 2.826, 10.383], [0.201, 0.15, 7.13], [9.241, 6.435, 7.378], [7.943, 5.784, 8.07], [0.385, 2.05, 10.538], [3.154, 8.936, 8.978], [7.682, 8.446, 10.905], [3.271, 2.647, 9.772], [5.884, 4.93, 5.477], [5.616, 4.172, 22.506], [5.619, 7.672, 22.5], [8.144, 0.679, 22.7], [0.131, 7.642, 20.321], [8.141, 7.677, 22.697], [4.36, 0.672, 24.083], [5.107, 0.708, 20.445], [9.61, 4.174, 24.095], [2.89, 7.669, 22.69], [4.036, 7.456, 18.524], [1.555, 7.577, 18.913], [0.369, 0.685, 22.502], [4.196, 2.546, 20.548], [6.669, 7.771, 18.713], [4.361, 4.17, 24.089], [7.864, 2.312, 18.995], [2.827, 9.283, 18.759], [5.65, 2.424, 24.463], [7.802, 0.398, 14.488], [0.366, 4.172, 22.512], [9.61, 7.675, 24.084], [10.193, 0.914, 17.125], [0.272, 4.166, 20.457], [3.21, 2.418, 24.518], [0.928, 1.46, 18.651], [1.534, 9.901, 17.163], [0.402, 9.427, 24.446], [6.028, 5.547, 15.065], [1.778, 9.423, 22.979], [0.368, 7.671, 22.502], [2.894, 0.675, 22.693], [3.211, 9.42, 24.504], [6.763, 5.955, 20.776], [0.163, 0.71, 20.403], [5.401, 4.207, 20.373], [9.283, 7.749, 18.748], [8.46, 5.93, 24.517], [9.613, 0.676, 24.087], [5.621, 0.682, 22.504], [1.774, 2.422, 22.992], [9.489, 9.32, 20.686], [5.649, 9.423, 24.451], [1.537, 5.946, 20.921], [7.026, 5.925, 22.989], [2.762, 2.618, 18.896], [8.141, 4.176, 22.709], [4.036, 4.344, 18.816], [3.211, 5.925, 24.515], [5.416, 7.658, 20.335], [7.028, 9.427, 22.987], [4.221, 9.293, 20.429], [9.057, 0.582, 19.099], [8.097, 9.305, 19.16], [1.473, 2.413, 20.894], [4.359, 7.67, 24.079], [1.774, 5.92, 22.991], [8.463, 9.426, 24.515], [2.823, 5.932, 19.28], [0.4, 5.927, 24.463], [7.026, 2.426, 22.994], [4.231, 5.991, 20.721], [9.582, 5.774, 20.229], [6.771, 9.416, 20.788], [6.69, 2.265, 20.816], [8.182, 5.087, 16.698], [6.354, 0.627, 18.67], [1.494, 9.617, 20.55], [6.812, 4.044, 18.888], [8.462, 2.425, 24.523], [5.65, 5.924, 24.455], [0.402, 2.422, 24.466], [2.89, 4.171, 22.706], [9.071, 9.722, 16.939], [8.002, 5.951, 18.642], [3.208, 8.108, 15.349], [10.007, 9.445, 14.479], [3.33, 0.967, 14.858], [8.717, 0.166, 11.832], [5.069, 7.886, 16.112], [9.423, 1.293, 13.487], [8.283, 9.196, 15.19], [9.373, 2.78, 20.229], [9.442, 6.484, 12.36], [4.342, 9.758, 17.297], [0.31, 1.29, 15.234], [6.311, 8.672, 12.453], [2.788, 6.933, 12.359], [1.911, 9.897, 15.071], [4.542, 3.35, 14.727], [0.808, 6.56, 13.118], [3.687, 5.692, 13.844], [8.506, 5.389, 14.022], [1.473, 4.334, 18.877], [3.039, 2.619, 16.915], [5.595, 10.41, 12.071], [5.735, 8.708, 14.261], [6.633, 9.643, 16.522]]}, "structure_after_r2SCAN": {"cell_angstrom": [10.5, 10.5, 30.0], "elements": "Si Si O O O O O Si O O Si O O O Si O O O Si O O Si Si O O O O Si O O O O Si O Si O Si O Si O O O O O Si O Si Si Si O O Si Si O O O O O O Si O O O O O Si O Si Si O Si O O O O Hf O Hf Hf Hf O O O O O O Hf Hf Hf O O O Hf Hf Hf O O O O O Hf O O O O Hf Hf O O Hf O Hf O O O Hf Hf O O O Hf Hf O O Hf O Hf Hf O Hf O Hf O O O O O O O O O O O O O Ce O O O O Ce Ce Ta O Ce O O Ta Ce Ce O O O O O O O O O", "tags": "0001110101000000110010010001101100011110110111111000000001011011000101102221221221121121121221121121222211112222121212121211112221221111111122221111111111111111111111111", "positions_angstrom": [[7.484, 8.54, 6.441], [7.099, 0.85, 6.43], [1.597, 6.34, 6.099], [3.047, 0.571, 18.697], [4.14, 3.839, 10.329], [9.983, 2.498, 11.789], [4.735, 9.194, 9.108], [1.125, 9.426, 11.191], [6.748, 2.186, 5.564], [10.213, 8.55, 11.077], [2.865, 2.581, 6.566], [6.34, 3.605, 7.674], [8.898, 7.745, 6.488], [1.711, 3.65, 6.13], [1.023, 4.974, 6.741], [5.766, 0.5, 7.33], [4.847, 7.433, 11.654], [5.553, 4.628, 12.492], [5.43, 6.338, 6.205], [4.28, 2.982, 5.926], [6.138, 2.4, 11.402], [6.027, 9.98, 8.58], [9.657, 0.68, 8.26], [8.186, 1.916, 16.524], [5.428, 6.012, 7.82], [2.886, 7.628, 8.056], [1.308, 4.886, 8.343], [4.952, 4.595, 14.008], [7.926, 7.861, 13.078], [9.919, 5.189, 6.549], [6.532, 0.446, 9.762], [7.533, 7.026, 15.611], [6.574, 5.019, 8.457], [10.076, 2.051, 9.054], [5.82, 3.424, 6.133], [0.838, 0.445, 10.812], [5.508, 0.979, 10.903], [5.086, 1.306, 15.82], [5.257, -0.021, 16.698], [6.456, 7.503, 5.775], [4.019, 1.282, 10.313], [9.922, 5.332, 10.477], [7.07, 8.876, 7.99], [1.751, 6.333, 10.58], [5.587, 3.908, 11.059], [6.541, 4.757, 10.057], [7.717, 5.435, 15.216], [3.69, 1.96, 15.225], [8.833, 9.417, 10.674], [3.097, 2.569, 8.166], [2.08, 8.963, 5.97], [1.762, 10.338, 6.8], [2.645, 7.499, 6.451], [8.332, 1.097, 7.45], [2.472, 10.2, 8.244], [7.482, 9.965, 5.63], [10.321, 6.966, 8.5], [2.412, 8.829, 10.393], [4.007, 6.961, 5.762], [0.629, 5.87, 9.498], [1.64, 9.101, 12.668], [2.395, 1.121, 6.046], [9.26, 9.972, 9.23], [1.764, 2.793, 10.426], [0.201, 0.15, 7.13], [9.241, 6.435, 7.378], [7.943, 5.784, 8.07], [0.356, 2.001, 10.53], [3.154, 8.936, 8.978], [7.514, 8.477, 10.685], [3.221, 2.612, 9.768], [5.884, 4.93, 5.477], [5.234, 4.044, 22.023], [5.236, 7.545, 22.017], [7.761, 0.551, 22.218], [-0.19, 7.545, 19.873], [7.758, 7.549, 22.214], [3.977, 0.545, 23.601], [4.73, 0.574, 19.96], [9.227, 4.047, 23.613], [2.507, 7.542, 22.208], [3.697, 7.266, 17.909], [1.233, 7.438, 18.44], [-0.014, 0.558, 22.019], [3.767, 2.396, 20.09], [6.373, 7.58, 18.331], [3.978, 4.043, 23.606], [7.359, 2.284, 18.292], [2.493, 9.113, 18.286], [5.267, 2.297, 23.98], [7.537, 0.075, 14.229], [-0.017, 4.045, 22.03], [9.227, 7.548, 23.602], [9.754, 0.731, 16.737], [-0.112, 4.116, 19.956], [2.828, 2.291, 24.035], [0.473, 1.404, 18.183], [1.066, 9.761, 16.884], [0.019, 9.3, 23.964], [6.13, 4.953, 15.072], [1.395, 9.296, 22.496], [-0.015, 7.544, 22.019], [2.511, 0.548, 22.21], [2.828, 9.293, 24.022], [6.4, 5.75, 20.341], [-0.144, 0.486, 19.947], [4.986, 4.039, 19.872], [8.938, 7.56, 18.374], [8.077, 5.803, 24.034], [9.23, 0.549, 23.604], [5.238, 0.555, 22.021], [1.391, 2.295, 22.509], [9.167, 9.232, 20.191], [5.266, 9.296, 23.968], [1.218, 5.792, 20.423], [6.643, 5.797, 22.506], [2.356, 2.47, 18.411], [7.758, 4.048, 22.226], [3.602, 4.165, 18.327], [2.828, 5.798, 24.032], [5.099, 7.513, 19.881], [6.646, 9.3, 22.505], [3.876, 9.113, 19.893], [8.594, 0.673, 18.859], [7.755, 9.181, 18.692], [0.927, 2.305, 20.413], [3.976, 7.542, 23.596], [1.391, 5.792, 22.508], [8.08, 9.298, 24.032], [2.456, 5.778, 18.765], [0.017, 5.8, 23.98], [6.643, 2.299, 22.511], [3.882, 5.868, 20.183], [9.25, 5.796, 20.093], [6.392, 9.311, 20.334], [6.315, 2.182, 20.254], [8.361, 4.811, 16.548], [5.876, 0.469, 18.164], [1.171, 9.432, 20.128], [6.214, 3.966, 18.25], [8.079, 2.298, 24.04], [5.267, 5.796, 23.973], [0.019, 2.295, 23.983], [2.507, 4.044, 22.224], [8.591, 9.567, 16.791], [7.757, 5.676, 18.444], [2.978, 8.056, 14.73], [9.787, 9.014, 14.537], [2.923, 0.865, 14.336], [8.67, 0.077, 11.774], [4.733, 7.535, 15.761], [8.879, 1.46, 13.364], [7.994, 8.861, 14.951], [8.741, 3.486, 19.059], [9.509, 6.329, 12.337], [3.876, 9.601, 16.747], [-0.084, 1.111, 14.87], [6.197, 8.52, 12.198], [2.709, 6.966, 12.505], [1.565, 9.784, 14.809], [4.225, 3.194, 14.304], [0.848, 6.375, 13.263], [3.912, 5.805, 14.11], [8.508, 5.091, 13.85], [1.085, 4.226, 18.374], [2.755, 2.373, 16.468], [5.497, 10.3, 11.998], [5.756, 8.383, 14.035], [6.249, 9.309, 16.217]]}, "run_times": ["melt and quench of 2 cells with the learned potential PET-MAD, 64 runs (169 atoms): 2,068 to 5,326 s each on 4 vCPUs (AMD EPYC, Intel Xeon).", "r²SCAN relaxation, 127 runs (169 atoms): 461 to 5,617 s each on 16 vCPUs (AMD EPYC, Intel Xeon).", "HSE06 single point, 4 runs (169 atoms): 771 to 1,297 s each on 16 vCPUs (AMD EPYC, Intel Xeon)."]}